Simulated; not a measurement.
{"formula": "VSI", "space_group": "P2_1/m", "property": "magnetic ground state among collinear orders", "method": {"name": "r²SCAN+rVV10", "program": "dft", "known_error": "On oxides and halides that come out as metals without a U in our tests, it told rightly whether a magnet has a net moment or is an antiferromagnet in 25 of 44, and gave moments to 32 of 38 that have no magnetic order. Its competing phases and elements may have used any of our builds. Put on one zero, their energies agreed within 0.13 meV per atom in nine of ten, but about one magnetic run in fifty ended in another state."}, "notes": ["The moments are spins alone, and a site's is that within a sphere whose radius is about 0.4 of its atom's shortest bond.", "The values with spin–orbit coupling rest on a further run, with no atom moved and the spins started along c. All the others leave it out.", "The polarisation is averaged over about 0.1 eV.", "Without a U, r²SCAN+rVV10 can turn an insulating oxide or halide with moments into a metal.", "r²SCAN+rVV10 can give a metal moments that are too large, or that the real one lacks, and can choose the wrong order.", "r²SCAN's large moments on V made several metals' volumes over 5% too large in our tests."], "caution": "Some of these results are doubtful; see the notes after them.", "structure": {"cell": {"a": 3.784, "b": 4.704, "c": 8.602, "beta": 92.73}, "sites": [["V", "2e", 0.2057, 0.25, 0.1016], ["S", "2e", 0.6983, 0.25, 0.9259], ["I", "2e", 0.7377, 0.25, 0.3382]], "relaxed_in": "r²SCAN+rVV10", "starting_structure": "a calculated one from the Alexandria database"}, "values": {"magnetic_order": "ferromagnetic", "kind_of_order_is_decided_in_this_method": true, "net_moment_μB_per_formula_unit": 2.0, "magnetisation_T": 0.3, "site_moments_μB": {"V": 1.81, "S": -0.11, "I": -0.05}, "spin_polarisation_at_fermi_level_percent": 100, "whole_band_gap_of_the_insulating_spin_eV": 1.32, "with_spin_orbit": {"sizes_of_spin_moments_μB": {"V": 1.81}, "net_spin_moment_μB_per_formula_unit": 2.01}, "without_it_on_the_same_k_points": {"sizes_of_spin_moments_μB": {"V": 1.81}, "net_spin_moment_μB_per_formula_unit": 2.0}, "list_of_orders": [{"order": "parallel spins", "energy_meV_per_magnetic_atom": 0}, {"order": "spins opposed in none of the V–V pairs at 3.28 Å, none at 3.73 Å, none at 4.70 Å and all at 7.48 Å", "energy_meV_per_magnetic_atom": 4.1}, {"order": "spins opposed in none of the V–V pairs at 3.28 Å, half at 3.73 Å, none at 4.70 Å and 3/4 at 7.48 Å", "energy_meV_per_magnetic_atom": 48}, {"order": "spins opposed in none of the V–V pairs at 3.28 Å, all at 3.73 Å, none at 4.70 Å and half at 7.48 Å", "energy_meV_per_magnetic_atom": 93}, {"order": "spins opposed in half of the V–V pairs at 3.28 Å, half at 3.73 Å, all at 4.70 Å and half at 7.48 Å", "energy_meV_per_magnetic_atom": 100}]}, "ground_state": {"method": "r²SCAN+rVV10", "program": "dft", "energy_above_hull_meV_per_atom": 43}, "notes_on_the_results": {"notes": ["By their coarse meshes of k-points, the list's energies can be several meV off.", "The pairs that S bridges at over 140° are V–S–V at 4.70 Å (159°).", "This is the lowest state found from 18 collinear starts. The list's distances and energies, per V, are from rougher runs with fewer k-points, on the structure relaxed from parallel spins. With the two compared states relaxed and with the full k-points, the best other state lies 4.7 meV per V higher. The list leaves out further states, from +95 up.", "It is a half-metal, with its gap in the minority spin."]}}